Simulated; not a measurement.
{"formula": "TlGaMo2O8", "space_group": "P-3m1", "property": "relaxed structure and formation energy", "method": {"name": "r²SCAN", "program": "our DFT code", "known_error": "On oxides and halides in our tests, it missed measured formation enthalpies by 0.07 eV per atom and volumes by 1% on average. Its competing phases and elements may have used any of our builds. Put on one zero, their energies agreed within 0.13 meV per atom in nine of ten, but about one magnetic run in fifty ended in another state."}, "notes": ["A learned potential took the relaxation's first steps, and DFT finished it. No distortion of lower symmetry was looked for, except any that an order of spins or orbitals brings, so the crystal may be unstable against one.", "The values with spin–orbit coupling rest on a further run, with no atom moved. All the others leave it out. In our tests on six compounds, our DFT code and VASP differed by 0.01 eV per atom on average in the coupling's effect on the formation energy.", "The hull is built from a list of measured and predicted phases of these elements, in the same method. Most of those were relaxed by a learned potential and then loosely by DFT, which in a few left the potential's cell as it was.", "In our tests the cohesive energies of 22 transition metals missed by 0.4 eV per atom on average, and a compound carries its elements' errors in proportion.", "Without spin–orbit coupling, which lowers free atoms of Tl, Pb, Bi and Po, the cohesive energy is too high.", "A label such as O1 counts that element's sites, in the structure's order.", "The formation energy is relative to hcp Tl, α-Ga, bcc Mo and O₂ molecules.", "Our list of phases has no other structure of this formula, so none was compared.", "In a wide-gap oxide of Ti, V, Nb, Ta, Mo or W, the gap in r²SCAN is typically 0 to 15% below the measured edge of absorption, by our tests."], "values": {"formation_energy_eV_per_atom": -1.979, "energy_above_hull_meV_per_atom": 6, "cohesive_energy_eV_per_atom": 5.22, "band_gap_eV": 4.4, "gap_is_direct": false, "least_direct_gap_eV": 4.51, "density_g_per_cm3": 4.85, "volume_Å3_per_atom": 16.96, "magnetic_order": "none", "formation_energy_with_spin_orbit_eV_per_atom": -1.961, "band_gap_with_spin_orbit_eV": 4.39, "least_direct_gap_with_spin_orbit_eV": 4.44, "dimensions_of_bonding": 3, "is_polar": false, "nearest_neighbours_Å": {"Mo–O": 1.72, "Ga–O": 1.95, "Tl–O": 2.97}, "neighbours": {"Tl": "12 O (6 at 2.97 and 6 at 3.27 Å)", "Ga": "6 O at 1.95 Å [GaO₆ octahedron]", "Mo": "4 O (1 at 1.72 and 3 at 1.78 Å) [MoO₄ tetrahedron]", "O1": "1 Mo at 1.72 Å and 3 Tl at 3.27 Å", "O2": "1 Mo at 1.78 Å, 1 Ga at 1.95 Å (Mo–O–Ga 162°) and 1 Tl at 2.97 Å"}, "shortest_distances_of_other_pairs_Å": {"Tl–Ga": 3.68, "Ga–Mo": 3.68, "Tl–Mo": 3.81}, "lowest_mixture_of_other_formulas": [{"formula": "Tl2Mo4O13", "space_group": "Pbca", "share_of_atoms": 0.792, "formation_energy_eV_per_atom": -1.958, "structure_is_from": "the Materials Project"}, {"formula": "Ga2O3", "space_group": "C2/m", "share_of_atoms": 0.208, "formation_energy_eV_per_atom": -2.087, "structure_is_from": "the Materials Project"}], "energy_above_that_mixture_meV_per_atom": 6}, "structure": {"cell": {"a": 5.651, "c": 7.361}, "sites": [["Tl", "1a", 0, 0, 0], ["Ga", "1b", 0, 0, 0.5], ["Mo", "2d", "1/3", "2/3", 0.2677], ["O", "2d", "1/3", "2/3", 0.0338], ["O", "6i", 0.1606, 0.8394, 0.3426]], "relaxed_in": "r²SCAN", "before_relaxation": {"source": "a calculated one from the Open Quantum Materials Database", "space_group": "P-3m1", "cell": {"a": 5.655, "c": 7.185}, "sites": [["Tl", "1a", 0, 0, 0], ["Ga", "1b", 0, 0, 0.5], ["Mo", "2d", "1/3", "2/3", 0.2569], ["O", "2d", "1/3", "2/3", 0.0137], ["O", "6i", 0.16, 0.84, 0.3365]]}}, "notes_on_the_results": {"notes": ["Through its 12 O, Tl shares faces with 2 Ga, and edges with 6 Tl and 6 Mo. Through its 6 O, Ga shares faces with 2 Tl, and corners with 6 Mo. Through its 4 O, Mo shares edges with 3 Tl, and corners with 3 Ga.", "No moments survive from a start with parallel spins.", "The band gap is indirect, from A to L. The least direct gap lies at a point near k = (0.46, 0.08, 0.5). Here k is in the reciprocal axes of the conventional cell."]}, "run_times": {"relaxation_and_ground_state": ["The learned potential PET-MAD, first guess at the structure, which DFT may not use (12 atoms): 11 s on 4 vCPUs (AMD EPYC).", "Our DFT code, r²SCAN single point, 2 runs (12 atoms): 4 s (36 k-points) and 7 s (48 k-points, spin-polarised) on 4 vCPUs (Intel Xeon).", "Our DFT code, r²SCAN relaxation (12 atoms, 48 k-points, 6 steps): 9 s on 4 vCPUs (Intel Xeon).", "Our DFT code, r²SCAN relaxation (12 atoms, 240 k-points, 2 steps): 6 s on 16 vCPUs (AMD EPYC).", "Our DFT code, r²SCAN single point with band energies, 3 runs (12 atoms, 48 k-points): from 7 s (bands at 21 k-points) to 9 s (bands at 40 k-points) on 4 vCPUs (Intel Xeon), summing to 23 s.", "Our DFT code, r²SCAN+SOC single point with band energies (12 atoms, 36 k-points, bands at 9 k-points): 5 s on 16 vCPUs (AMD EPYC).", "Together these used 6.5 vCPU-minutes."]}}